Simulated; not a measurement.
{"formula": "AgGaTe2", "space_group": "P2_1/c", "property": "electronic permittivity and Born charges", "method": {"name": "HSE06 perturbation theory, with the ions held, on the structure from r²SCAN+rVV10", "program": "dft", "known_error": "In our tests of HSE06 on 19 crystals without moments, the electronic permittivity was typically 2% from the measured one, and at worst 35% too low."}, "notes": ["The structure's stability wasn't tested in HSE06.", "The values leave out spin–orbit coupling.", "The remaining notes are on the crystal's structure and ground state.", "r²SCAN+rVV10 puts Cu's and Ag's filled d levels too high, so such a compound's gap is typically 0.6 to 1.1 eV too narrow, and can close."], "caution": "Some of these results are doubtful; see the notes after them.", "structure": {"cell": {"a": 8.365, "b": 8.196, "c": 7.517, "beta": 114.28}, "sites": [["Ag", "4e", 0.1181, 0.1088, 0.4298], ["Ga", "4e", 0.336, 0.6303, 0.5051], ["Te", "4e", 0.1596, 0.6601, 0.7262], ["Te", "4e", 0.3204, 0.1494, 0.8279]], "relaxed_in": "r²SCAN+rVV10", "starting_structure": "a calculated one from the Open Quantum Materials Database"}, "values": {"electronic_permittivity": null, "refractive_index": null, "principal_refractive_indices": null, "birefringence": null, "reflectance_below_the_gap": null, "electronic_polarisability_Å3_per_formula_unit": null, "electronic_permittivity_tensor": null, "born_charges_e": null}, "ground_state": {"method": "r²SCAN+rVV10", "program": "dft", "energy_above_hull_meV_per_atom": 44, "magnetic_order": "none"}, "notes_on_the_results": {"notes": ["Those differ slightly, which adds to the error of any difference between the runs, and can by itself fail a check.", "The numbers that follow are only as calculated, and are too unsure to count as results. The response to a field didn't converge with the k-points of our usual mesh, and no finer one was run.", "Electronic permittivity ε∞, with the ions held: 7.95 along b, and from 8.48 to 9.66 in the plane of a and c, with a mean of 8.69. Well below the gap and above the vibrations, the mean gives a refractive index of 2.949, and the birefringence is 0.288.", "Born charges in e, as means over directions: Ag +1.17 (principal values +0.98, +1.22 and +1.31), Ga +2.43 (principal values +1.57, +2.41 and +3.32), Te1 −1.85 (principal values −2.63, −1.71 and −1.22), Te2 −1.75 (principal values −2.43, −1.78 and −1.03).", "Where the gap without exact exchange is narrow or closed, as it is here, HSE06's electronic permittivity can be far off.", "The remaining notes are on the crystal's structure and ground state.", "The crystal lies 44 meV per atom above another structure of this formula, a measured one (COD 1509354) in space group I-42d."]}, "run_times": {"this_property": ["HSE06 single point (16 atoms, 20 k-points): 48 s on 16 vCPUs (Intel Xeon).", "HSE06 DFPT permittivity and Born charges with their ground state (16 atoms, 20 k-points): 21 min on 32 vCPUs (Intel Xeon).", "r²SCAN DFPT permittivity and Born charges with their ground state (16 atoms, 20 k-points): 6.0 min on 16 vCPUs (Intel Xeon).", "r²SCAN DFPT permittivity and Born charges with their ground state (16 atoms, 48 k-points, further k-points of its own for the field's response): 4.2 min on 16 vCPUs (Intel Xeon).", "Together these used 14 vCPU-hours."]}}